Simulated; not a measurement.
{"formula": "Nb13Pd3", "space_group": "Amm2", "property": "orbital make-up of the electronic states", "method": {"name": "r²SCAN, with Löwdin's projections of the states", "program": "our DFT code", "known_error": "In our tests on 61 crystals, our DFT code and VASP agreed within 0.05 eV on a centre and 1 point on a share nine times in ten, but another choice of orbitals often changes a share by 10 to 60% of itself, and typically moves a centre by 0.1 eV, or by 0.3 for an early metal's d and 0.7 for a metal's p."}, "notes": ["Our DFT code projects the states on free atoms' orbitals, made orthogonal by Löwdin's method, and our own script averages over energy, so counts and shares are approximate.", "A shell's centre is the mean energy of the middle 80% of its filled states, over all its element's atoms, and its marks are the means around their 10% and 90% points. Its count includes its share of the bonds, so a formally empty shell has one too.", "Energies are from the Fermi level, and states are counted down to −12 eV, or −17 for Nb 4d. A shell may have gaps between its marks, so its centre is a mean and needn't be a level. Weight in a distant band can pull a mark far out, and the centre too.", "Densities of states are of both spins, and are converged to about 5%, except beside narrow peaks and in dips. Those at the Fermi level are averaged over about 0.1 eV, so beside a steep edge they take in its tail.", "The rest of the states lies in shells that aren't named, such as most elements' outer s, or in no orbital, as between the atoms. Most metals' empty p shells aren't projected on, so their neighbours' counts and shares take in part of that weight."], "structure": {"cell": {"a": 6.617, "b": 9.267, "c": 9.095}, "sites": [["Nb", "2a", 0, 0, 0], ["Nb", "2a", 0, 0, 0.4971], ["Nb", "2b", 0.5, 0, 0.5093], ["Nb", "4c", 0.2506, 0, 0.7508], ["Nb", "4d", 0, 0.2433, 0.7495], ["Nb", "4e", 0.5, 0.2419, 0.2459], ["Nb", "8f", 0.2482, 0.2496, 0.5021], ["Pd", "2b", 0.5, 0, 0.9936], ["Pd", "4c", 0.248, 0, 0.2555]], "relaxed_in": "r²SCAN", "starting_structure": "a calculated one from the Alexandria database"}, "values": {"filled_shells": {"Nb 4d": {"electrons_per_atom": 4.2, "centre_eV": -1.96, "lower_mark_eV": -4.0, "upper_mark_eV": -0.5}, "Pd 4d": {"electrons_per_atom": 9.1, "centre_eV": -3.76, "lower_mark_eV": -4.6, "upper_mark_eV": -1.9}}, "states_at_the_fermi_level_per_eV_per_atom": 0.84, "mean_states_per_eV_per_atom_in_ranges_from_the_fermi_level": {"−1.5 to 0 eV": 1.09, "−0.3 to 0 eV": 0.9, "0 to 0.3 eV": 0.82, "0 to 1.5 eV": 0.8}, "shares_at_the_fermi_level_percent": {"Nb 4d": 78, "Pd 4d": 8, "the rest": 14}, "states_at_the_fermi_level_per_eV_per_atom_of_its_element": {"Nb 4d": 0.81, "Pd 4d": 0.37}}, "ground_state": {"method": "r²SCAN", "program": "our DFT code", "energy_above_hull_meV_per_atom": 35, "magnetic_order": "none"}, "notes_on_the_results": {"notes": ["Within 1.5 eV of the Fermi level the density of states, per eV and atom and averaged over about 0.1 eV, is highest (1.35) at the lower end of that range. Within 1.5 eV of the Fermi level it is lowest (0.65) at +0.55 eV."]}, "run_times": {"this_property": ["Our DFT code, r²SCAN single point with density of states (16 atoms, 6×6×6 k-mesh, 10×10×10 k-mesh for the density of states): 98 s on 16 vCPUs (AMD EPYC)."]}}